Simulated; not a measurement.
{"formula": "Cr5B6", "space_group": "Cmmm", "property": "magnetic ground state among collinear orders", "method": {"name": "r²SCAN", "program": "dft", "known_error": "On metals of V to Ni other than oxides and halides in our tests, it told rightly whether a magnet has a net moment or is an antiferromagnet in 82 of 96, made strong magnets' net moments 14% too large on average, and gave moments to 13 of 22 that have no magnetic order. Its competing phases and elements may have used one too. Put on one zero, their energies agreed within 0.13 meV per atom in nine of ten, but about one magnetic run in fifty ended in another state."}, "notes": ["The moments are spins alone, and a site's is that within a sphere whose radius is about 0.4 of its atom's shortest bond.", "A label such as Cr1 counts that element's sites, in the structure's order.", "r²SCAN puts the magnetic metals Cr, Fe and Co too low in energy beside many of their compounds, so one that has been made can seem unstable, most of all where that element is among its competing phases.", "r²SCAN can give a metal moments that are too large, or that the real one lacks, and can choose the wrong order."], "caution": "Some of these results are doubtful; see the notes after them.", "structure": {"cell": {"a": 2.924, "b": 20.716, "c": 2.948}, "sites": [["Cr", "2a", 0, 0, 0], ["Cr", "4i", 0, 0.3839, 0], ["Cr", "4j", 0, 0.1956, 0.5], ["B", "4i", 0, 0.2745, 0], ["B", "4j", 0, 0.0874, 0.5], ["B", "4j", 0, 0.4588, 0.5]], "relaxed_in": "r²SCAN", "starting_structure": "a calculated one, made by putting other elements into a structure from the Materials Project or the Crystallography Open Database and relaxing it with the learned potential PET-OMat"}, "values": {"magnetic_order": "antiferromagnetic", "kind_of_order_is_decided_in_this_method": true, "net_moment_μB_per_formula_unit": 0.0, "site_moments_μB": {"Cr1": [1.48, -1.48], "Cr2": [0.76, -0.76], "Cr3": [0.74, -0.74]}, "list_of_orders": [{"order": "the ground state's order (spins opposed in half of the Cr2–Cr3 pairs at 2.64 Å, half of the Cr3–Cr3 pairs at 2.68 Å, half of the Cr1–Cr2 pairs at 2.82 Å, half of the Cr1–Cr1 pairs at 2.93 Å, none of the Cr1–Cr3 pairs at 4.31 Å and all of the Cr2–Cr2 pairs at 4.83 Å)", "energy_meV_per_magnetic_atom": -13.4}, {"order": "spins opposed in half of the Cr2–Cr3 pairs at 2.64 Å, half of the Cr3–Cr3 pairs at 2.68 Å, half of the Cr1–Cr2 pairs at 2.82 Å, half of the Cr1–Cr1 pairs at 2.93 Å, all of the Cr1–Cr3 pairs at 4.31 Å and all of the Cr2–Cr2 pairs at 4.83 Å", "energy_meV_per_magnetic_atom": -7.1}, {"order": "spins opposed in half of the Cr2–Cr3 pairs at 2.64 Å, half of the Cr3–Cr3 pairs at 2.68 Å, half of the Cr1–Cr2 pairs at 2.82 Å, all of the Cr1–Cr1 pairs at 2.93 Å, half of the Cr1–Cr3 pairs at 4.31 Å and all of the Cr2–Cr2 pairs at 4.83 Å", "energy_meV_per_magnetic_atom": -2.6}, {"order": "parallel spins (0.2 to 1.5 μB on Cr)", "energy_meV_per_magnetic_atom": 0}, {"order": "spins opposed in all of the Cr2–Cr3 pairs at 2.64 Å, all of the Cr3–Cr3 pairs at 2.68 Å, all of the Cr1–Cr2 pairs at 2.82 Å, none of the Cr1–Cr1 pairs at 2.93 Å, none of the Cr1–Cr3 pairs at 4.31 Å and none of the Cr2–Cr2 pairs at 4.83 Å (0.3 to 1.5 μB on Cr)", "energy_meV_per_magnetic_atom": 0.9}]}, "ground_state": {"method": "r²SCAN", "program": "dft", "energy_above_hull_meV_per_atom": 13}, "notes_on_the_results": {"notes": ["By their coarse meshes of k-points, the list's energies can be several meV off.", "Spins are opposed in half of the Cr2–Cr3 pairs at 2.65 Å and in half of the Cr3–Cr3 pairs at 2.69 Å.", "This is the lowest state found from 33 collinear starts. The list's distances and energies, per Cr, are from rougher runs with fewer k-points, on the structure relaxed from parallel spins. With the two compared states relaxed and with the full k-points, this state lies 16.1 meV per Cr below parallel spins. The list leaves out further states, from −2.1 up.", "In its magnetic order, a distortion strains the crystal by up to 0.3%, which is averaged out in the structure that is given."]}}